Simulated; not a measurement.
{"series": "Ions by the loss of X from Ga(SMe2)X3, in the gas", "what_changes": "the ligand X", "about": "These values are gathered from the members' own records, and the series may have further members that aren't given here. A pair of members is compared in the methods that have both. The methods disagree on it if two put it in opposite orders, each by more than any stated margin, and it's otherwise too close to tell if one is within that margin. Signs are counted likewise. A percentage is null where the mean size is within the margin. Agreement between methods doesn't show that they're right.", "quantities": [{"quantity": "the threshold at 0 K of dissociative attachment, with the electron on what is lost, in eV", "methods_and_checks": ["A threshold is the least energy that an electron has to bring for the parts at rest, with no barrier or resonance calculated, and a negative one means that the step gives out energy. Single points in PySCF, in a triple-zeta basis with diffuse functions (quadruple zeta for CCSD(T)), on ωB97X-D3(BJ) structures, with a shared spin–orbit shift and, unless the value is vertical, zero-point energy. A member may never have been made. Each ion has the lowest form that any start reached. Other isomers weren't searched for, and may lie lower. Thresholds of attachment aren't checked against measurements."], "members": [{"member": "e⁻ + GaH3(SMe2) → GaH2(SMe2) + H⁻ (X = H)", "ωB97M-V": 2.73, "PBE0-D3(BJ)": 2.77, "r²SCAN-D4": 2.7, "B2GP-PLYP-D3(BJ)": 2.92, "CCSD(T)": 2.78}, {"member": "e⁻ + GaMe3(SMe2) → GaMe2(SMe2) + CH3⁻ (X = Me)", "ωB97M-V": 3.25, "PBE0-D3(BJ)": 3.23, "r²SCAN-D4": 3.11, "B2GP-PLYP-D3(BJ)": 3.29, "CCSD(T)": 3.25}, {"member": "e⁻ + GaF3(SMe2) → GaF2(SMe2) + F⁻ (X = F)", "ωB97M-V": 2.15, "PBE0-D3(BJ)": 2.13, "r²SCAN-D4": 2.14, "B2GP-PLYP-D3(BJ)": 2.2, "CCSD(T)": 2.31}, {"member": "e⁻ + GaCl3(SMe2) → GaCl2(SMe2) + Cl⁻ (X = Cl)", "ωB97M-V": 0.81, "PBE0-D3(BJ)": 0.82, "r²SCAN-D4": 0.76, "B2GP-PLYP-D3(BJ)": 0.9, "CCSD(T)": 0.92}, {"member": "e⁻ + GaBr3(SMe2) → GaBr2(SMe2) + Br⁻ (X = Br)", "ωB97M-V": 0.45, "PBE0-D3(BJ)": 0.47, "r²SCAN-D4": 0.39, "B2GP-PLYP-D3(BJ)": 0.57, "CCSD(T)": 0.53}], "agreement": {"margin": 0.05, "all methods": {"on_each_member's_sign": {"agree": 5, "disagree": 0}, "on_each_pair's_order": {"agree": 10, "disagree": 0}}, "PBE0-D3(BJ) against ωB97M-V": {"on_each_member's_sign": {"agree": 5, "disagree": 0}, "on_each_pair's_order": {"agree": 10, "disagree": 0}, "mean_difference": 0.006, "mean_absolute_difference_as_percent_of_the_mean_size": 1.2, "mean_absolute_difference_in_changes_between_members_as_percent_of_their_mean_size": 2.1}, "r²SCAN-D4 against ωB97M-V": {"on_each_member's_sign": {"agree": 5, "disagree": 0}, "on_each_pair's_order": {"agree": 10, "disagree": 0}, "mean_difference": -0.058, "mean_absolute_difference_as_percent_of_the_mean_size": 3.1, "mean_absolute_difference_in_changes_between_members_as_percent_of_their_mean_size": 3.9}, "B2GP-PLYP-D3(BJ) against ωB97M-V": {"on_each_member's_sign": {"agree": 5, "disagree": 0}, "on_each_pair's_order": {"agree": 10, "disagree": 0}, "mean_difference": 0.098, "mean_absolute_difference_as_percent_of_the_mean_size": 5.2, "mean_absolute_difference_in_changes_between_members_as_percent_of_their_mean_size": 4.9}, "CCSD(T) against ωB97M-V": {"on_each_member's_sign": {"agree": 5, "disagree": 0}, "on_each_pair's_order": {"agree": 10, "disagree": 0}, "mean_difference": 0.08, "mean_absolute_difference_as_percent_of_the_mean_size": 4.3, "mean_absolute_difference_in_changes_between_members_as_percent_of_their_mean_size": 5.1}}}, {"quantity": "the threshold at 0 K of dissociative ionisation, in eV", "methods_and_checks": ["A threshold is the least energy that an electron has to bring for the parts at rest, with no barrier or resonance calculated, and a negative one means that the step gives out energy. Single points in PySCF, in a triple-zeta basis with diffuse functions (quadruple zeta for CCSD(T)), on ωB97X-D3(BJ) structures, with a shared spin–orbit shift and, unless the value is vertical, zero-point energy. A member may never have been made. Each ion has the lowest form that any start reached. Other isomers weren't searched for, and may lie lower. The check that follows covers only the members that are marked as within it. On 16 measured thresholds of dissociative ionisation (of halomethanes, three hydrides and three carbonyls), ωB97M-V is off by a mean of 0.25 eV (2.1%), which passes the limit of 3% that was set beforehand, as do its trends."], "members": [{"member": "e⁻ + GaH3(SMe2) → GaH2(SMe2)⁺ + H + 2 e⁻ (X = H)", "ωB97M-V": 9.0, "PBE0-D3(BJ)": 8.89, "r²SCAN-D4": 9.02, "B2GP-PLYP-D3(BJ)": 8.89, "CCSD(T)": 9.06}, {"member": "e⁻ + GaMe3(SMe2) → GaMe2(SMe2)⁺ + CH3 + 2 e⁻ (X = Me)", "ωB97M-V": 8.19, "PBE0-D3(BJ)": 8.06, "r²SCAN-D4": 7.98, "B2GP-PLYP-D3(BJ)": 8.11, "CCSD(T)": 8.26}, {"member": "e⁻ + GaF3(SMe2) → GaF2(SMe2)⁺ + F + 2 e⁻ (X = F)", "ωB97M-V": 12.35, "PBE0-D3(BJ)": 12.19, "r²SCAN-D4": 12.37, "B2GP-PLYP-D3(BJ)": 12.35, "CCSD(T)": 12.47}, {"member": "e⁻ + GaCl3(SMe2) → GaCl2(SMe2)⁺ + Cl + 2 e⁻ (X = Cl)", "ωB97M-V": 10.87, "PBE0-D3(BJ)": 10.81, "r²SCAN-D4": 10.88, "B2GP-PLYP-D3(BJ)": 10.83, "CCSD(T)": 10.89}, {"member": "e⁻ + GaBr3(SMe2) → GaBr2(SMe2)⁺ + Br + 2 e⁻ (X = Br)", "ωB97M-V": 10.06, "PBE0-D3(BJ)": 10.1, "r²SCAN-D4": 10.16, "B2GP-PLYP-D3(BJ)": 10.12, "CCSD(T)": 10.14}], "agreement": {"margin": 0.05, "all methods": {"on_each_member's_sign": {"agree": 5, "disagree": 0}, "on_each_pair's_order": {"agree": 10, "disagree": 0}}, "PBE0-D3(BJ) against ωB97M-V": {"on_each_member's_sign": {"agree": 5, "disagree": 0}, "on_each_pair's_order": {"agree": 10, "disagree": 0}, "mean_difference": -0.084, "mean_absolute_difference_as_percent_of_the_mean_size": 1.0, "mean_absolute_difference_in_changes_between_members_as_percent_of_their_mean_size": 4.6}, "r²SCAN-D4 against ωB97M-V": {"on_each_member's_sign": {"agree": 5, "disagree": 0}, "on_each_pair's_order": {"agree": 10, "disagree": 0}, "mean_difference": -0.012, "mean_absolute_difference_as_percent_of_the_mean_size": 0.7, "mean_absolute_difference_in_changes_between_members_as_percent_of_their_mean_size": 6.2}, "B2GP-PLYP-D3(BJ) against ωB97M-V": {"on_each_member's_sign": {"agree": 5, "disagree": 0}, "on_each_pair's_order": {"agree": 10, "disagree": 0}, "mean_difference": -0.034, "mean_absolute_difference_as_percent_of_the_mean_size": 0.6, "mean_absolute_difference_in_changes_between_members_as_percent_of_their_mean_size": 4.1}, "CCSD(T) against ωB97M-V": {"on_each_member's_sign": {"agree": 5, "disagree": 0}, "on_each_pair's_order": {"agree": 10, "disagree": 0}, "mean_difference": 0.07, "mean_absolute_difference_as_percent_of_the_mean_size": 0.7, "mean_absolute_difference_in_changes_between_members_as_percent_of_their_mean_size": 2.2}}}, {"quantity": "the threshold at 0 K of dissociative attachment, with the electron on what remains, in eV", "methods_and_checks": ["A threshold is the least energy that an electron has to bring for the parts at rest, with no barrier or resonance calculated, and a negative one means that the step gives out energy. Single points in PySCF, in a triple-zeta basis with diffuse functions (quadruple zeta for CCSD(T)), on ωB97X-D3(BJ) structures, with a shared spin–orbit shift and, unless the value is vertical, zero-point energy. A member may never have been made. Each ion has the lowest form that any start reached. Other isomers weren't searched for, and may lie lower. Thresholds of attachment aren't checked against measurements."], "members": [{"member": "e⁻ + GaH3(SMe2) → GaH2(SMe2)⁻ (rearranged) + H (X = H)", "note": "GaH2(SMe2)⁻ has 1 stretched or broken C–S bond (3.51 Å) and 1 new Ga–C contact at a bonding distance (2.02 Å). So this value isn't comparable with an intact ion's. That form came from a start with a ligand already split, which anions with most other ligands didn't have.", "ωB97M-V": 0.16, "PBE0-D3(BJ)": 0.17, "r²SCAN-D4": 0.16, "B2GP-PLYP-D3(BJ)": 0.09, "CCSD(T)": 0.09}, {"member": "e⁻ + GaMe3(SMe2) → GaMe2(SMe2)⁻ (rearranged) + CH3 (X = Me)", "note": "GaMe2(SMe2)⁻ has 1 stretched or broken C–S bond (3.52 Å) and 1 new Ga–C contact at a bonding distance (2.02 Å). So this value isn't comparable with an intact ion's. That form came from a start with a ligand already split, which anions with most other ligands didn't have.", "ωB97M-V": -0.06, "PBE0-D3(BJ)": -0.03, "r²SCAN-D4": -0.24, "B2GP-PLYP-D3(BJ)": -0.13, "CCSD(T)": -0.17}, {"member": "e⁻ + GaF3(SMe2) → GaF2(SMe2)⁻ (rearranged) + F (X = F)", "note": "GaF2(SMe2)⁻ has 1 stretched or broken C–S bond (3.61 Å) and 1 new Ga–C contact at a bonding distance (1.99 Å). So this value isn't comparable with an intact ion's. That form came from a start with a ligand already split, which anions with most other ligands didn't have.", "ωB97M-V": 1.6, "PBE0-D3(BJ)": 1.62, "r²SCAN-D4": 1.69, "B2GP-PLYP-D3(BJ)": 1.64, "CCSD(T)": 1.63}, {"member": "e⁻ + GaCl3(SMe2) → GaCl2(SMe2)⁻ (rearranged) + Cl (X = Cl)", "note": "GaCl2(SMe2)⁻ has 1 stretched or broken C–S bond (3.58 Å) and 1 new Ga–C contact at a bonding distance (1.98 Å). So this value isn't comparable with an intact ion's. That form came from a start with a ligand already split, which anions with most other ligands didn't have.", "ωB97M-V": 0.37, "PBE0-D3(BJ)": 0.48, "r²SCAN-D4": 0.44, "B2GP-PLYP-D3(BJ)": 0.36, "CCSD(T)": 0.29}, {"member": "e⁻ + GaBr3(SMe2) → GaBr2(SMe2)⁻ (rearranged) + Br (X = Br)", "note": "GaBr2(SMe2)⁻ has 1 stretched or broken C–S bond (3.58 Å) and 1 new Ga–C contact at a bonding distance (1.98 Å). So this value isn't comparable with an intact ion's. That form came from a start with a ligand already split, which anions with most other ligands didn't have.", "ωB97M-V": -0.34, "PBE0-D3(BJ)": -0.13, "r²SCAN-D4": -0.17, "B2GP-PLYP-D3(BJ)": -0.24, "CCSD(T)": -0.36}], "agreement": {"margin": 0.05, "all methods": {"on_each_member's_sign": {"agree": 4, "disagree": 0, "too_close_to_tell": 1}, "on_each_pair's_order": {"agree": 9, "disagree": 1}}, "PBE0-D3(BJ) against ωB97M-V": {"on_each_member's_sign": {"agree": 4, "disagree": 0, "too_close_to_tell": 1}, "on_each_pair's_order": {"agree": 10, "disagree": 0}, "mean_difference": 0.076, "mean_absolute_difference_as_percent_of_the_mean_size": 15.0, "mean_absolute_difference_in_changes_between_members_as_percent_of_their_mean_size": 11.4}, "r²SCAN-D4 against ωB97M-V": {"on_each_member's_sign": {"agree": 5, "disagree": 0}, "on_each_pair's_order": {"agree": 9, "disagree": 1}, "mean_difference": 0.03, "mean_absolute_difference_as_percent_of_the_mean_size": 20.2, "mean_absolute_difference_in_changes_between_members_as_percent_of_their_mean_size": 18.3}, "B2GP-PLYP-D3(BJ) against ωB97M-V": {"on_each_member's_sign": {"agree": 5, "disagree": 0}, "on_each_pair's_order": {"agree": 10, "disagree": 0}, "mean_difference": -0.002, "mean_absolute_difference_as_percent_of_the_mean_size": 11.5, "mean_absolute_difference_in_changes_between_members_as_percent_of_their_mean_size": 10.4}, "CCSD(T) against ωB97M-V": {"on_each_member's_sign": {"agree": 5, "disagree": 0}, "on_each_pair's_order": {"agree": 10, "disagree": 0}, "mean_difference": -0.05, "mean_absolute_difference_as_percent_of_the_mean_size": 12.3, "mean_absolute_difference_in_changes_between_members_as_percent_of_their_mean_size": 7.9}}}]}